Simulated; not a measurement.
{"formula": "Ba2LaPdO6", "space_group": "Fm-3m", "property": "orbital make-up of the electronic states", "method": {"name": "r²SCAN, with Löwdin's projections of the states", "program": "our DFT code", "known_error": "In our tests on 61 crystals, our DFT code and VASP agreed within 0.05 eV on a centre and 1 point on a share nine times in ten, but another choice of orbitals often changes a share by 10 to 60% of itself, and typically moves a centre by 0.1 eV, or by 0.3 for an early metal's d and 0.7 for a metal's p."}, "notes": ["Our DFT code projects the states on free atoms' orbitals, made orthogonal by Löwdin's method, and our own script averages over energy, so counts and shares are approximate.", "A shell's centre is the mean energy of the middle 80% of its filled states, over all its element's atoms, and its marks are the means around their 10% and 90% points. Its count includes its share of the bonds, so a formally empty shell has one too.", "What a shell has below the lowest energy that is counted, as in the 2s bands of N, O and F, is left out, so its count can be short.", "Energies are from the Fermi level, and states are counted down to −12 eV, or −17 for Ba 5p. A shell may have gaps between its marks, so its centre is a mean and needn't be a level. Weight in a distant band can pull a mark far out, and the centre too.", "Densities of states are of both spins, and are converged to about 5%, except beside narrow peaks and in dips. Those at the Fermi level are averaged over about 0.1 eV, so beside a steep edge they take in its tail.", "The rest of the states lies in shells that aren't named, such as most elements' outer s, or in no orbital, as between the atoms. Most metals' empty p shells aren't projected on, so their neighbours' counts and shares take in part of that weight.", "The empty d shell of Ba is projected on for the shares, and not for the counts.", "The d shells of Ba and La are wide enough to take in part of the neighbours' states, so their weight in the filled states and at the Fermi level can be too high.", "The f shell of La is empty in the free atom, so its count is mixed in from other states, and its weight in the filled states and at the Fermi level depends much on the projection.", "These states are calculated without spin–orbit coupling, which would split Ba 5p.", "The remaining notes are on the crystal's structure and ground state.", "Without a U, r²SCAN can turn an insulating oxide or halide with moments into a metal.", "r²SCAN can give a metal moments that are too large, or that the real one lacks, and can choose the wrong order."], "caution": "The crystal's structure or ground state is in some doubt; see the notes after the results.", "values": {"filled_shells": {"Ba 5p": {"electrons_per_atom": 5.9, "centre_eV": -11.14, "lower_mark_eV": -11.3, "upper_mark_eV": -10.9}, "La 5d": {"electrons_per_atom": 1.5, "centre_eV": -2.48, "lower_mark_eV": -7.0, "upper_mark_eV": -0.9}, "La 4f": {"electrons_per_atom": 0.3, "centre_eV": -1.39, "lower_mark_eV": -3.7, "upper_mark_eV": -0.4}, "Pd 4d": {"electrons_per_atom": 7.6, "centre_eV": -4.07, "lower_mark_eV": -5.3, "upper_mark_eV": -0.4}, "O 2p": {"electrons_per_atom": 4.9, "centre_eV": -1.72, "lower_mark_eV": -4.5, "upper_mark_eV": -0.4}}, "states_at_the_fermi_level_per_eV_per_atom": 0.55, "mean_states_per_eV_per_atom_in_ranges_from_the_fermi_level": {"−1.5 to 0 eV": 1.24, "−0.3 to 0 eV": 0.86, "0 to 0.3 eV": 0.33, "0 to 1.5 eV": 0.066}, "shares_at_the_fermi_level_percent": {"O 2p": 62, "Pd 4d": 30, "Ba 5d": 3, "La 4f": 1, "La 5d": 1, "the rest": 3}, "states_at_the_fermi_level_per_eV_per_atom_of_its_element": {"Ba 5d": 0.095, "La 5d": 0.039, "La 4f": 0.047, "Pd 4d": 1.65, "O 2p": 0.57}}, "structure": {"cell": {"a": 8.561}, "sites": [["Ba", "8c", 0.25, 0.25, 0.25], ["La", "4a", 0, 0, 0], ["Pd", "4b", 0.5, 0.5, 0.5], ["O", "24e", 0.2702, 0, 0]], "relaxed_in": "r²SCAN", "starting_structure": "a calculated one from the Alexandria database"}, "ground_state": {"method": "r²SCAN", "program": "our DFT code", "energy_above_hull_meV_per_atom": 58, "magnetic_order": "ferromagnetic"}, "notes_on_the_results": {"notes": ["Within 1.5 eV of the Fermi level the density of states, per eV and atom and averaged over about 0.1 eV, is highest (1.58) at −0.50 eV. It stays above half of that from −1.58 to −0.18 eV, which reaches beyond those 1.5 eV. Within 1.5 eV of the Fermi level it is lowest (0.000) at +1.25 eV.", "The remaining notes are on the crystal's structure and ground state.", "The Pd ions lie on a symmetry axis and, by a rough count from the net moment, may have their d level partly filled. Uniform strains that split it led to no clearly lower state, but no run started from a Jahn–Teller distortion that alternates from ion to ion. So r²SCAN could have missed a gap that needs such a distortion, or an order of the orbitals or charges."]}, "run_times": {"this_property": ["Our DFT code, r²SCAN single point with density of states, 2 runs (10 atoms, 7×7×7 k-mesh, 13×13×13 k-mesh for the density of states, spin-polarised): 16 to 18 s each on 16 vCPUs (AMD EPYC).", "Of these, the runs added for the analysis of the shells (methods run: r²SCAN) used 4.8 vCPU-minutes.", "Of these, the runs added for the analysis of the Fermi level (methods run: r²SCAN) used 4.3 vCPU-minutes.", "A calculation may also rest on runs that weren't added for it."]}}